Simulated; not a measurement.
{"formula": "HgSbP", "space_group": "P3m1", "property": "relaxed structure and formation energy", "method": {"name": "r²SCAN+rVV10", "program": "dft", "known_error": "On compounds with a large volume per atom in our tests, it missed measured formation enthalpies by 0.06 eV per atom and volumes by 1.7% on average. Its competing phases and elements may have used one too. Put on one zero, their energies agreed within 0.13 meV per atom in nine of ten, but about one magnetic run in fifty ended in another state."}, "notes": ["The values with spin–orbit coupling rest on a further run, with no atom moved. All the others leave it out.", "The hull is built from a list of measured and predicted phases of these elements, in the same method. Most of those were relaxed by a learned potential and then loosely by DFT, which in a few left the potential's cell as it was.", "The states at the Fermi level are averaged over about 0.1 eV.", "Our list of phases has no other structure of this formula, so none was compared."], "caution": "Some of these results are doubtful; see the notes after them.", "values": {"formation_energy_eV_per_atom": 0.122, "energy_above_hull_meV_per_atom": 122, "cohesive_energy_eV_per_atom": 2.24, "band_gap_eV": 0.0, "states_at_fermi_level_per_eV_per_atom": 0.26, "unenhanced_sommerfeld_coefficient_mJ_per_K2_per_mol_of_atoms": 0.61, "density_g_per_cm3": 8.17, "volume_Å3_per_atom": 23.94, "magnetic_order": "none", "formation_energy_with_spin_orbit_eV_per_atom": 0.126, "band_gap_with_spin_orbit_eV": 0.0, "states_at_fermi_level_with_spin_orbit_per_eV_per_atom": 0.26, "dimensions_of_bonding": 3, "is_polar": true, "nearest_neighbours_Å": {"Sb–P": 2.65, "Hg–P": 2.93}, "neighbours": {"Hg": "3 P at 2.93 Å and 3 Sb at 3.15 Å", "Sb": "3 P at 2.65 Å and 3 Hg at 3.15 Å", "P": "3 Sb at 2.65 Å and 3 Hg at 2.93 Å [PSb₃Hg₃ octahedron, angles 82 to 93°]"}, "shortest_distances_of_other_pairs_Å": {"Hg–Hg": 3.86, "Sb–Sb": 3.86}, "lowest_mixture_of_other_formulas": [{"formula": "Hg", "share_of_atoms": 0.333}, {"formula": "P", "share_of_atoms": 0.333}, {"formula": "Sb", "share_of_atoms": 0.333}], "energy_above_that_mixture_meV_per_atom": 122}, "structure": {"cell": {"a": 3.86, "c": 5.565}, "sites": [["Hg", "1a", 0, 0, 0], ["Sb", "1b", "1/3", "2/3", 0.4003], ["P", "1c", "2/3", "1/3", 0.658]], "relaxed_in": "r²SCAN+rVV10", "before_relaxation": {"source": "a calculated one from the Alexandria database", "space_group": "P3m1", "cell": {"a": 3.727, "c": 7.89}, "sites": [["Hg", "1a", 0, 0, 0], ["Sb", "1b", "1/3", "2/3", 0.4323], ["P", "1c", "2/3", "1/3", 0.6152]]}}, "notes_on_the_results": {"notes": ["DFT reaches this structure both by itself and after a learned potential has taken the relaxation's first steps. No distortion of lower symmetry was looked for, except any that an order of spins or orbitals brings, so the crystal may be unstable against one.", "The crystal's relaxation moved far from the starting structure.", "Through its 3 P, Hg shares edges with 3 Sb, and corners with 6 Hg (Hg–P–Hg 82°) and 3 Sb. Through its 3 P, Sb shares edges with 3 Hg, and corners with 3 Hg and 6 Sb (Sb–P–Sb 93°).", "The crystal's strongest bonds, judged by their lengths, formed layers before its relaxation, and now form a three-dimensional network. A bond that joins them, Hg–P, has shortened from 3.72 to 2.93 Å.", "The formation energy is relative to solid Hg, rhombohedral Sb and black P (measured enthalpies usually start from red P or else from white P, which lies higher).", "No lower state came from starting with parallel spins.", "Its electrons could fill whole bands, but these overlap the next by at least 1.89 eV."]}, "run_times": {"relaxation_and_ground_state": ["The learned potential PET-MAD, first guess at the structure, which DFT may not use (3 atoms): 11 s on 4 vCPUs (Intel Xeon).", "r²SCAN+rVV10 single point, 5 runs (3 atoms): from 4 s (486 k-points, light settings) to 8 s (486 k-points, spin-polarised, light settings) on 4 vCPUs, summing to 30 s.", "r²SCAN+rVV10 relaxation, 6 runs (3 atoms): from 8 s (196 k-points, 7 steps) to 19 s (576 k-points, 11 steps) on 4 vCPUs, summing to 78 s.", "r²SCAN+rVV10 relaxation (3 atoms, 3,468 k-points, 6 steps): 12 s on 16 vCPUs (AMD EPYC).", "r²SCAN+rVV10 single point with band energies (3 atoms, 700 k-points, bands at 377 k-points): 11 s on 4 vCPUs (AMD EPYC).", "r²SCAN+rVV10 single point with density of states (3 atoms, 2,304 k-points): 16 s on 4 vCPUs (AMD EPYC).", "r²SCAN+rVV10+SOC single point with density of states (3 atoms, 2,304 k-points): 18 s on 16 vCPUs (AMD EPYC).", "Together these used 18 vCPU-minutes."]}}